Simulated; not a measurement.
{"formula": "Na2ThF6", "space_group": "P321", "property": "lattice thermal conductivity", "of": {"temperature_K": 600}, "method": {"name": "the phonons' Boltzmann equation with three-phonon, four-phonon and isotope scattering, and wave-like tunnelling between branches, on forces from r²SCAN", "program": "The DFT code, phono3py 4.13 and FourPhonon 1.3, with our own scripts for the force constants", "known_error": "In our tests near 300 K, some in PBEsol, crystals that were too anharmonic for this method or had imaginary modes came out at 0.3 to 4 times the measured value."}, "notes": ["The crystal is taken as perfectly ordered, and any mixing of its elements on one kind of site, as in a solid solution, would usually lower the conductivity, and greatly if their masses differ widely.", "An element's sites are numbered in the order in which the structure lists them.", "Wavevectors q are in the reciprocal axes of the conventional cell.", "The vibrations are calculated without spin–orbit coupling, which can shift them with such heavy atoms.", "The remaining notes are on the crystal's structure and ground state.", "The gap of a halide in r²SCAN is typically 25 to 35% too narrow, by our tests.", "With spin–orbit coupling a gap in r²SCAN is usually too narrow, so it needn't be nearer the real one than the gap without."], "caution": "Some of these results are doubtful; see the notes after them.", "values": {"conductivity_W_per_m_K": null}, "structure": {"cell": {"a": 5.946, "c": 3.838}, "sites": [["Na", "2d", "1/3", "2/3", 0.4111], ["Th", "1a", 0, 0, 0], ["F", "3e", 0.618, 0, 0], ["F", "3f", 0.2536, 0, 0.5]], "relaxed_in": "r²SCAN", "starting_structure": "a calculated one from the Materials Project"}, "ground_state": {"method": "r²SCAN", "program": "dft", "energy_above_hull_meV_per_atom": 0, "magnetic_order": "none"}, "notes_on_the_results": {"notes": ["The conductivity isn't settled, since at 600 K the calculated widths of its phonons are on average 36.8% of their frequencies, counting none as over 100%, and we trust this perturbation theory only up to 8%. Without four-phonon scattering, whose calculated rates are unsure once they are so high, the mean width would be 19.9%. The fitted force constants give no imaginary phonon.", "The solution itself came to 0.78 W/(m K), as a mean over directions. That and the figures below may be far off, and count as no values. In our tests, crystals that were too anharmonic mostly came out at 0.4 to 0.9 times their measured conductivities, but CuI at 4 times. The force constants were fitted to the forces in 158 randomly displaced supercells, with Born charges found by perturbation theory with r²SCAN.", "By direction, the solution came to 0.77 W/(m K) in the plane of a and b, and 0.81 along c.", "The heat capacity is 3.08 MJ/(m³ K). In displacements as large as classical thermal motion's, the cubic forces are 28% of the harmonic ones. The strongest bonds set that figure, which says little of a loosely held atom. Over all the modes, most of which carry little heat, the phonons' widths are on average 36.8% of their frequencies, and would be 19.9% without four-phonon scattering. Four-phonon collisions make 42% of the scattering of those that carry the heat.", "Half of the heat is carried by phonons below 49 cm⁻¹, and nine tenths below 392, in a spectrum that reaches 476. Half is carried by free paths of over 0.47 nm, in modes that hold 1.5% of the heat capacity. Half is carried by phonons that are faster than 1.9 km/s, and half by those that live longer than 0.31 ps. These medians follow whichever modes still carry the heat, so more scattering can raise them.", "By frequency, in steps of 50 cm⁻¹ from zero, the shares of the heat are 50, 9, 6, 4, 3, 4, 8, 8 and 7%, with 1% above 450. By branch, counted from the lowest at each wavevector, the first 6 carry 17, 27, 11, 3, 3 and 3%, and the other 21 together 36%.", "These are the 8 modes with the largest shares of the heat on this mesh of 1,053 wavevectors, each with its number of equivalent wavevectors, its frequency, speed and lifetime, and their joint share: branch 3 at q = (1/9, 0, 0), ×6, 27 cm⁻¹, 3.5 km/s, 2.4 ps, 4.9%; branch 2 at q = (1/9, 0, 0), ×6, 17 cm⁻¹, 2.3 km/s, 5.5 ps, 4.8%; branch 2 at q = (1/9, 0, 1/13), ×6, 24 cm⁻¹, 2.4 km/s, 4.6 ps, 3.7%; branch 1 at q = (1/9, 0, 0), ×6, 14 cm⁻¹, 1.9 km/s, 5.6 ps, 3.3%; branch 2 at q = (0, 1/9, 1/13), ×6, 25 cm⁻¹, 2.4 km/s, 3.8 ps, 3.0%; branch 1 at q = (1/9, 0, 1/13), ×6, 21 cm⁻¹, 2.0 km/s, 3.5 ps, 2.0%; branch 2 at q = (1/9, 1/9, 1/13), ×12, 35 cm⁻¹, 2.3 km/s, 1.6 ps, 2.0%; branch 3 at q = (0, 0, 1/13), ×2, 34 cm⁻¹, 4.8 km/s, 1.4 ps, 1.8%. The modes nearest Γ also stand for the longer waves that the mesh misses, so their shares, and those of the lowest frequencies, depend on the mesh. The four-phonon rates are sampled at random, so the lifetime and share of a mode that is scattered mostly that way can be far off.", "It would be 27% higher without four-phonon scattering, the same with one isotope of each element, and the same by relaxation times, which treat every collision as resisting the flow. Tunnelling between modes gives 72% of it, or 0.56 W/(m K), which is left out of the shares of the heat above. Our own correction for the longest sound waves, which phono3py's mesh samples poorly, gives 3% of the conductivity. In grains of 100 nm, whose walls scatter every phonon, it is 0.77 W/(m K), or 99% as much. That includes 0.56 W/(m K) of tunnelling, which was calculated again with the walls' scattering added to the modes' widths. Of the heat in those grains, tunnelling aside, half is carried below 52 cm⁻¹ and nine tenths below 393, and the lowest three branches carry 54%. With tunnelling, the conductivity within such a grain is 0.76 W/(m K) along a, 0.76 along b and 0.80 along c. Tunnelling isn't calculated again for the mean values without four-phonon scattering and with one isotope of each element, but is held at 0.56 W/(m K).", "By the fitted force constants, the lowest optical mode at Γ is 53 cm⁻¹, with 68% of its kinetic energy on Na and 28% on F (19% on F1); and the lowest mode of the waves that double the cell, at M, is 37 cm⁻¹, with 42% of its kinetic energy on F (27% on F1 and 15% on F2), 37% on Th and 20% on Na. Under 40 cm⁻¹ the fit can be off by tens of cm⁻¹, and can hide a weak instability. A mode can be low because its atoms are heavy, so these shares needn't show which atom is held most loosely.", "At 600 K its phonons are strongly damped. Heat then also shifts their frequencies, which is left out, and can change the value by a third or more.", "A separate calculation of its harmonic spectrum, by frozen waves, found no imaginary mode at its own wavevectors."]}, "run_times": {"this_property": ["Drawing of randomly displaced supercells: 2 s on 4 vCPUs (AMD EPYC).", "r²SCAN single point, 162 runs: from 8 s (27 atoms, 2×2×2 k-mesh) to 24 s (45 atoms, 8 k-points) on 4 vCPUs (AMD EPYC), summing to 41 min.", "r²SCAN DFPT permittivity and Born charges with their ground state (9 atoms, 96 k-points, further k-points of its own for the field's response): 16 s on 4 vCPUs (AMD EPYC).", "phono3py and FourPhonon, phonon Boltzmann transport with three-phonon scattering and randomly sampled four-phonon processes, after a fit of force constants to given forces (9 atoms, 1,053 three-phonon q-points): 4.7 min on 16 vCPUs (AMD EPYC).", "Together these used 4.0 vCPU-hours."]}}